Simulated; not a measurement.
{"formula": "V2Rh9Cu", "space_group": "P4/mmm", "property": "relaxed structure and formation energy", "method": {"name": "r²SCAN", "program": "dft", "known_error": "On alloys and other crystals with few anions or none in our tests, it missed measured formation enthalpies by 0.05 eV per atom and volumes by 1.5% on average. Its competing phases and elements may have used any of our builds. Put on one zero, their energies agreed within 0.13 meV per atom in nine of ten, but about one magnetic run in fifty ended in another state."}, "notes": ["A learned potential took the relaxation's first steps, and DFT finished it. No distortion of lower symmetry was looked for, except any that an order of spins or orbitals brings, so the crystal may be unstable against one.", "The hull is built from a list of measured and predicted phases of these elements, in the same method. Most of those were relaxed by a learned potential and then loosely by DFT, which in a few left the potential's cell as it was.", "In our tests the cohesive energies of 22 transition metals missed by 0.4 eV per atom on average, and a compound carries its elements' errors in proportion.", "The states at the Fermi level are averaged over about 0.1 eV.", "A label such as Rh1 counts that element's sites, in the structure's order.", "The formation energy is relative to bcc V, fcc Rh and fcc Cu.", "Our list of phases has no other structure of this formula, so none was compared."], "structure": {"cell": {"a": 3.772, "c": 11.3}, "sites": [["V", "2g", 0, 0, 0.3273], ["Rh", "1c", 0.5, 0.5, 0], ["Rh", "2e", 0, 0.5, 0.5], ["Rh", "2h", 0.5, 0.5, 0.3352], ["Rh", "4i", 0, 0.5, 0.1706], ["Cu", "1a", 0, 0, 0]], "relaxed_in": "r²SCAN", "before_relaxation": {"source": "a calculated one from the Alexandria database", "space_group": "P4/mmm", "cell": {"a": 3.815, "c": 11.441}, "sites": [["V", "2g", 0, 0, 0.3273], ["Rh", "1c", 0.5, 0.5, 0], ["Rh", "2e", 0, 0.5, 0.5], ["Rh", "2h", 0.5, 0.5, 0.3352], ["Rh", "4i", 0, 0.5, 0.1709], ["Cu", "1a", 0, 0, 0]]}}, "values": {"formation_energy_eV_per_atom": -0.275, "energy_above_hull_meV_per_atom": 14, "cohesive_energy_eV_per_atom": 5.46, "band_gap_eV": 0.0, "states_at_fermi_level_per_eV_per_atom": 0.83, "unenhanced_sommerfeld_coefficient_mJ_per_K2_per_mol_of_atoms": 1.95, "density_g_per_cm3": 11.27, "volume_Å3_per_atom": 13.4, "magnetic_order": "none", "dimensions_of_bonding": 3, "is_polar": false, "nearest_neighbours_Å": {"V–Rh": 2.59, "Rh–Rh": 2.65, "Rh–Cu": 2.67}, "neighbours": {"V": "12 Rh (4 at 2.59, 4 at 2.67 and 4 at 2.71 Å) [cuboctahedron]", "Rh1": "4 Cu at 2.67 Å and 8 Rh at 2.70 Å [cuboctahedron]", "Rh2": "8 Rh (4 at 2.65 and 4 at 2.67 Å) and 4 V at 2.71 Å [cuboctahedron]", "Rh3": "8 Rh at 2.65 Å and 4 V at 2.67 Å [cuboctahedron]", "Rh4": "2 V at 2.59 Å, 8 Rh (2 at 2.65, 4 at 2.67 and 2 at 2.70 Å) and 2 Cu at 2.70 Å [cuboctahedron]", "Cu": "12 Rh (4 at 2.67 and 8 at 2.70 Å) [cuboctahedron]"}, "shortest_distances_of_other_pairs_Å": {"V–Cu": 3.7, "V–V": 3.77, "Cu–Cu": 3.77}, "lowest_mixture_of_other_formulas": [{"formula": "VRh5", "space_group": "Cmmm", "share_of_atoms": 0.75, "formation_energy_eV_per_atom": -0.291, "structure_is_from": "OQMD"}, {"formula": "VRh3", "space_group": "P6_3/mmc", "share_of_atoms": 0.167, "formation_energy_eV_per_atom": -0.424, "structure_is_from": "the Materials Project"}, {"formula": "Cu", "share_of_atoms": 0.083}], "energy_above_that_mixture_meV_per_atom": 14}, "notes_on_the_results": {"notes": ["The VRh₃ in the mixture lies 9 meV per atom below a measured form, which is in space group Pm-3m (COD 1523066).", "No lower state came from starting with parallel or opposed spins."]}, "run_times": {"relaxation_and_ground_state": ["The learned potential PET-OMat, first guess at the structure, which DFT may not use (12 atoms): 11 s on 4 vCPUs (Intel Xeon).", "r²SCAN single point, 14 runs (12 atoms): from 11 s (50 k-points, spin-polarised) to 22 s (288 k-points, spin-polarised, light settings) on 4 vCPUs, summing to 4.4 min.", "r²SCAN single point, 4 runs (spin-polarised, light settings): from 15 s to 23 s (both of those: 24 atoms, 144 k-points) on 16 vCPUs, summing to 82 s.", "r²SCAN relaxation (12 atoms, 256 k-points, 5 steps): 9 s on 16 vCPUs (AMD EPYC).", "r²SCAN single point with band energies (12 atoms, 288 k-points, bands at 149 k-points): 9 s on 16 vCPUs (AMD EPYC).", "Together these used 45 vCPU-minutes."]}}